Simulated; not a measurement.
{"material": "amorphous SiO₂/largely crystalline HfO₂ with an oxide layer of 75% Pr and 25% Ba", "family": "dipole layers between amorphous silica and largely crystalline hafnia", "design": {"dopant": "Ba", "codopant": "Pr", "share": 75}, "added_cations_1e14_per_cm2": {"Ba": 1.81, "Pr": 5.44}, "method": "Learned potentials made this structure. NEP89 quenched the two films, and PET-MAD relaxed them, and then, with every mass set to 25 u, melted the middle of the stack at 5000 K, held it at 3200 K for 4.5 ps, cooled it to 1400 K in 9 ps and then to 100 K, and relaxed it. r²SCAN in our DFT code at 500 eV (PAW, Γ point, dipole correction) then relaxed it for up to 12 steps, towards 0.12 eV/Å. Atoms tagged 0 stayed where the potentials put them, and those tagged 2 moved as one body. The undoped stacks' and crystalline oxides' values were calculated beforehand in our DFT code, with the same PAW files. A threshold shift is the vacuum step of a blank, which is the same stack with a layer of HfO₂, less this stack's. The learned potential is poor for open 4f shells, so it melted La in place of Pr, and only the DFT relaxation tells the two apart. There Pr is trivalent, with its 4f electrons held in the core, so their levels are left out of the gap.", "check_against_measurements": "This method missed its check: for six elements, differences between mean shifts were 0.32 V off, where 0.25 was allowed and predicting no change gives 0.44. That supports a large change's direction, and not its size. The other quantities are unchecked. No measured shift was compared for Ba. No measured shift was compared for Pr.", "limits": "There is no silicon channel, gate metal or fixed charge, and the layer was put at the interface by hand. The potentials have no explicit long-range electrostatics. PET-MAD's energies favour large dipoles more than r²SCAN's do, so it probably exaggerates differences between layers. The slab's free faces can set its gap. The melt's height is fixed by an assumed volume for each oxide, which the added thickness mostly repeats.", "note": "This is one small glass. Its step scatters from glass to glass by 0.6 to 1.2 V, depending on the layer, so only the mean of many is a prediction. A state's shares are as our DFT code divides it among the atoms, and another division would give other shares.", "caution": "Some of these results are doubtful; see the notes after them.", "zero_of_the_shifts": "The blank only adds HfO₂ to HfO₂, which should shift nothing, yet its vacuum step lies 0.26 ± 0.05 V from that of the stack with no layer, for an unknown cause. So the zero of these shifts is unsure by about that much, and those from the blank were mostly more negative than the measured ones.", "threshold_shift_of_all_cells_V": {"mean": -0.905, "standard_error": 0.081, "cells": 128, "mean_from_the_stack_with_no_layer": -0.641}, "r2SCAN": {"vacuum_step_hafnia_less_silica_eV": -1.339, "slab_gap_eV": 3.449, "highest_filled_state_shares": {"O": 0.95, "Si": 0.02, "Hf": 0.02, "Pr": 0.01, "Ba": 0.0}, "lowest_empty_state_shares": {"O": 0.4, "Si": 0.0, "Hf": 0.59, "Pr": 0.01, "Ba": 0.0}, "threshold_shift_V": -0.027, "largest_force_left_eV_per_angstrom": 0.112, "dopants": {"Ba": {"effective_coordination_number": 5.61, "oxygen_bond_angstrom": 2.783, "share_of_its_oxygens_on_Si": 1.0, "share_of_its_oxygens_on_Hf": 0.18}, "Pr": {"effective_coordination_number": 5.38, "oxygen_bond_angstrom": 2.424, "share_of_its_oxygens_on_Si": 0.55, "share_of_its_oxygens_on_Hf": 0.62}}, "Si_O_Si_bridges": 39, "oxygens_on_one_Si": 18, "O_O_bonds": 0}, "structure_from_the_learned_potentials": {"cell_angstrom": [10.5, 10.5, 30.0], "elements": "O O O O O Si Si O Si Si Si Si O O O O O O Si O O O Si O Si Si O Si Si O O O O O O Si O O O O Si O O O O Si Si Si O O O Si Si Si O O O O O O O Si O O O Si O O Si Si O O Hf O O O Hf Hf O O O O Hf O O Hf O O Hf O Hf O O O Hf O O O O O Hf Hf O O O O O O O Hf O O O O O O O Hf Hf Hf Hf O O O O O Hf O O Hf Hf O O Hf Hf O O Hf Hf O Hf Hf O O O O O O O Pr O Pr Ba O O Pr Ba Pr O Pr O Pr O", "tags": "0001110111010010110000111011001110100011000101001010110000100111100011111221121121211121112222111222211222222112111211222111222222121121121112211111111111111111111", "positions_angstrom": [[0.65, 7.372, 8.871], [7.923, 1.244, 9.1], [8.606, 9.774, 6.086], [2.366, 2.189, 15.057], [3.332, 0.808, 11.209], [7.463, 6.938, 10.256], [7.054, 9.508, 6.529], [6.208, 7.766, 10.895], [8.14, 2.855, 9.48], [5.19, 7.843, 12.206], [3.577, 5.791, 7.462], [4.758, 0.093, 11.538], [9.646, 9.429, 8.394], [1.666, 3.479, 5.534], [8.829, 7.799, 10.355], [0.365, 2.667, 7.633], [4.831, 2.12, 14.458], [4.783, 4.61, 10.529], [6.63, 6.561, 7.265], [2.725, 1.775, 7.156], [2.504, 6.864, 6.862], [7.392, 6.573, 8.709], [0.982, 2.776, 15.662], [0.991, 1.786, 11.566], [9.064, 3.939, 15.18], [6.426, 0.661, 8.837], [5.656, 0.287, 10.181], [9.076, 8.887, 14.693], [10.016, 9.482, 6.826], [9.395, 3.806, 5.762], [9.375, 3.16, 10.447], [7.423, 5.526, 11.042], [5.776, 0.337, 12.722], [0.58, 0.2, 6.643], [6.797, 3.097, 10.385], [1.262, 1.297, 7.646], [8.175, 3.65, 8.075], [7.003, 2.709, 5.835], [9.366, 8.526, 13.184], [10.474, 9.18, 15.535], [0.353, 3.848, 6.486], [1.536, 0.612, 9.074], [5.041, 6.431, 7.553], [2.653, 2.981, 9.883], [3.737, 4.37, 6.716], [3.743, 3.184, 14.856], [5.783, 1.675, 6.145], [3.136, 2.977, 6.151], [9.413, 8.789, 17.953], [4.432, 2.27, 5.418], [9.64, 4.38, 16.63], [7.929, 3.869, 6.488], [3.217, 4.483, 10.16], [2.088, 1.508, 10.415], [6.676, 9.743, 8.102], [6.801, 7.912, 6.36], [5.627, 1.62, 7.779], [6.175, 0.134, 5.703], [4.21, 6.554, 12.492], [0.434, 5.36, 7.103], [0.163, 8.031, 6.409], [10.187, 8.472, 9.622], [0.338, 9.272, 10.812], [6.086, 8.02, 13.508], [2.806, 7.164, 16.841], [0.928, 6.899, 7.316], [2.892, 5.455, 8.893], [7.207, 5.324, 6.378], [6.241, 4.349, 11.27], [2.919, 5.641, 12.915], [6.161, 4.276, 12.834], [4.362, 4.061, 16.101], [1.514, 10.429, 20.491], [1.546, 0.1, 22.57], [10.291, 8.205, 24.58], [7.267, 9.776, 17.112], [6.351, 3.925, 17.176], [3.294, 1.517, 23.053], [5.869, 2.006, 17.548], [6.657, 6.014, 16.648], [6.795, 0.147, 24.524], [9.143, 5.136, 14.088], [10.292, 6.765, 23.056], [7.185, 9.296, 20.061], [6.606, 6.718, 20.93], [8.34, 5.206, 20.37], [5.042, 7.88, 22.766], [0.757, 6.287, 18.214], [10.402, 7.659, 19.343], [9.988, 3.964, 20.194], [5.043, 9.353, 24.154], [8.554, 5.351, 22.57], [3.293, 0.147, 24.526], [8.54, 7.877, 22.768], [3.519, 8.691, 17.898], [4.106, 9.86, 19.765], [10.261, 2.939, 14.481], [6.789, 8.206, 24.582], [5.043, 2.631, 22.762], [6.794, 5.396, 24.525], [5.043, 4.102, 24.153], [1.476, 3.323, 20.641], [5.415, 7.88, 18.464], [10.296, 5.396, 24.53], [3.293, 5.398, 24.528], [3.294, 8.207, 24.58], [8.554, 0.1, 22.57], [1.545, 5.35, 22.57], [10.295, 0.145, 24.528], [9.166, 10.435, 16.908], [1.518, 4.278, 16.037], [8.543, 2.628, 22.767], [4.013, 9.938, 16.575], [9.001, 1.151, 18.604], [2.807, 1.581, 20.808], [1.542, 7.878, 22.769], [6.977, 1.359, 20.934], [5.386, 8.443, 20.445], [3.292, 6.768, 23.055], [6.791, 6.767, 23.056], [1.543, 9.352, 24.155], [3.208, 4.256, 20.432], [10.065, 6.592, 20.972], [1.352, 3.122, 18.69], [5.048, 0.104, 22.569], [10.295, 2.956, 24.577], [8.544, 9.351, 24.155], [6.791, 2.957, 24.579], [1.546, 2.628, 22.766], [1.546, 4.102, 24.155], [9.77, 3.092, 18.3], [3.295, 2.956, 24.579], [1.703, 9.041, 18.988], [5.047, 5.236, 20.52], [6.792, 1.518, 23.054], [10.234, 9.436, 20.584], [1.746, 6.472, 13.615], [8.546, 4.102, 24.154], [7.384, 7.73, 17.562], [6.682, 4.155, 20.81], [8.526, 0.151, 20.411], [10.294, 1.515, 23.053], [5.044, 5.353, 22.568], [0.128, 1.452, 20.87], [8.347, 7.687, 15.572], [0.11, 1.808, 16.686], [7.556, 3.438, 15.448], [2.307, 5.03, 11.45], [8.469, 6.681, 18.91], [5.146, 1.644, 19.652], [8.354, 10.371, 14.878], [6.863, 5.948, 14.304], [8.224, 10.292, 11.784], [3.295, 4.273, 13.687], [3.892, 6.985, 20.722], [2.878, 4.979, 17.843], [1.514, 9.185, 12.925], [0.544, 6.56, 15.937], [5.106, 4.606, 18.614], [0.119, 3.795, 12.138], [4.171, 9.045, 11.775], [5.774, 0.377, 15.388], [7.933, 3.935, 18.536]]}, "structure_after_r2SCAN": {"cell_angstrom": [10.5, 10.5, 30.0], "elements": "O O O O O Si Si O Si Si Si Si O O O O O O Si O O O Si O Si Si O Si Si O O O O O O Si O O O O Si O O O O Si Si Si O O O Si Si Si O O O O O O O Si O O O Si O O Si Si O O Hf O O O Hf Hf O O O O Hf O O Hf O O Hf O Hf O O O Hf O O O O O Hf Hf O O O O O O O Hf O O O O O O O Hf Hf Hf Hf O O O O O Hf O O Hf Hf O O Hf Hf O O Hf Hf O Hf Hf O O O O O O O Pr O Pr Ba O O Pr Ba Pr O Pr O Pr O", "tags": "0001110111010010110000111011001110100011000101001010110000100111100011111221121121211121112222111222211222222112111211222111222222121121121112211111111111111111111", "positions_angstrom": [[0.65, 7.372, 8.871], [7.923, 1.244, 9.1], [8.606, 9.774, 6.086], [2.357, 1.883, 14.725], [3.339, 0.75, 11.235], [7.459, 6.948, 10.259], [7.054, 9.508, 6.529], [6.209, 7.767, 10.916], [8.145, 2.85, 9.47], [5.203, 7.809, 12.235], [3.577, 5.791, 7.462], [4.782, 0.025, 11.502], [9.646, 9.429, 8.394], [1.666, 3.479, 5.534], [8.823, 7.812, 10.322], [0.365, 2.667, 7.633], [4.802, 1.81, 14.125], [4.79, 4.621, 10.471], [6.63, 6.561, 7.265], [2.725, 1.775, 7.156], [2.504, 6.864, 6.862], [7.392, 6.573, 8.709], [0.987, 2.474, 15.346], [0.999, 1.738, 11.553], [9.094, 3.665, 14.893], [6.426, 0.661, 8.837], [5.572, 0.277, 10.108], [9.151, 8.576, 14.465], [10.016, 9.482, 6.826], [9.395, 3.806, 5.762], [9.37, 3.17, 10.421], [7.386, 5.541, 11.068], [5.936, 0.136, 12.586], [0.58, 0.2, 6.643], [6.779, 3.101, 10.318], [1.262, 1.297, 7.646], [8.175, 3.65, 8.075], [7.003, 2.709, 5.835], [9.42, 8.185, 12.974], [10.537, 8.896, 15.324], [0.353, 3.848, 6.486], [1.536, 0.612, 9.074], [5.041, 6.431, 7.553], [2.689, 2.942, 9.886], [3.737, 4.37, 6.716], [3.741, 2.883, 14.54], [5.783, 1.675, 6.145], [3.136, 2.977, 6.151], [9.391, 8.544, 17.798], [4.432, 2.27, 5.418], [9.675, 4.062, 16.344], [7.929, 3.869, 6.488], [3.232, 4.455, 10.119], [2.106, 1.471, 10.426], [6.676, 9.743, 8.102], [6.801, 7.912, 6.36], [5.627, 1.62, 7.779], [6.175, 0.134, 5.703], [4.256, 6.479, 12.501], [0.434, 5.36, 7.103], [0.163, 8.031, 6.409], [10.194, 8.474, 9.618], [0.359, 9.275, 10.798], [6.068, 7.966, 13.568], [2.86, 6.77, 16.538], [0.928, 6.899, 7.316], [2.892, 5.455, 8.893], [7.207, 5.324, 6.378], [6.225, 4.324, 11.222], [2.972, 5.527, 12.849], [6.123, 4.166, 12.775], [4.357, 3.716, 15.814], [1.596, 10.024, 20.112], [1.605, -0.385, 22.193], [10.35, 7.72, 24.203], [7.275, 9.45, 16.811], [6.344, 3.595, 16.793], [3.352, 1.032, 22.676], [5.91, 1.665, 17.176], [6.695, 5.722, 16.362], [6.854, -0.338, 24.147], [9.256, 4.915, 13.857], [10.35, 6.28, 22.679], [7.269, 8.74, 19.653], [6.658, 6.258, 20.553], [8.339, 4.769, 19.993], [5.101, 7.395, 22.389], [0.828, 5.929, 17.928], [10.419, 7.25, 19.041], [10.007, 3.543, 19.873], [5.102, 8.868, 23.778], [8.613, 4.867, 22.193], [3.352, -0.337, 24.149], [8.599, 7.393, 22.391], [3.547, 8.327, 17.518], [4.168, 9.499, 19.412], [10.256, 2.651, 14.175], [6.848, 7.721, 24.206], [5.101, 2.146, 22.386], [6.853, 4.911, 24.148], [5.102, 3.618, 23.776], [1.527, 2.919, 20.297], [5.411, 7.492, 18.158], [10.355, 4.912, 24.153], [3.352, 4.913, 24.151], [3.353, 7.723, 24.203], [8.613, -0.385, 22.193], [1.604, 4.865, 22.194], [10.354, -0.339, 24.151], [9.188, 10.115, 16.643], [1.529, 3.971, 15.708], [8.602, 2.144, 22.391], [4.027, 9.518, 16.132], [9.019, 0.807, 18.313], [2.899, 1.173, 20.449], [1.601, 7.393, 22.392], [7.033, 0.821, 20.561], [5.387, 8.088, 20.124], [3.35, 6.283, 22.678], [6.849, 6.282, 22.679], [1.602, 8.868, 23.778], [3.272, 3.834, 20.059], [10.117, 6.13, 20.623], [1.388, 2.785, 18.346], [5.107, -0.381, 22.192], [10.354, 2.471, 24.2], [8.602, 8.867, 23.778], [6.85, 2.472, 24.202], [1.605, 2.144, 22.389], [1.604, 3.617, 23.778], [9.788, 2.731, 17.987], [3.354, 2.471, 24.202], [1.74, 8.709, 18.571], [5.088, 4.852, 20.143], [6.851, 1.034, 22.677], [10.336, 8.996, 20.311], [1.785, 6.316, 13.572], [8.605, 3.617, 23.777], [7.397, 7.442, 17.36], [6.661, 3.66, 20.414], [8.582, -0.369, 20.02], [10.353, 1.03, 22.676], [5.103, 4.868, 22.192], [0.219, 1.028, 20.486], [8.484, 7.386, 15.399], [0.116, 1.487, 16.357], [7.587, 3.17, 15.099], [2.314, 5.057, 11.363], [8.55, 6.287, 18.566], [5.213, 1.434, 19.352], [8.422, 10.066, 14.609], [6.988, 5.846, 14.09], [8.42, 10.326, 11.772], [3.28, 4.055, 13.448], [3.915, 6.593, 20.381], [2.88, 4.621, 17.531], [1.595, 9.16, 12.93], [0.531, 6.232, 15.648], [5.129, 4.214, 18.26], [0.223, 3.834, 12.032], [4.159, 8.992, 11.805], [5.815, 0.037, 15.095], [7.951, 3.579, 18.183]]}, "notes_on_the_results": {"known_limit": "Where our DFT code holds a lanthanide's 4f shell in the core, it uses pslibrary's PAW files with an added f projector. That projector was set by agreement with VASP, so a repeat in VASP isn't wholly independent. "}, "run_times": ["melt and quench of 2 cells with the learned potential PET-MAD, 64 runs (163 atoms): 4,009 to 5,451 s each on 4 vCPUs (AMD EPYC).", "r²SCAN relaxation in our DFT code, 128 runs (163 atoms): 138 to 1,197 s each on 16 vCPUs (AMD EPYC, Intel Xeon).", "HSE06 single point in our DFT code, 4 runs (163 atoms): 580 to 788 s each on 16 vCPUs (AMD EPYC)."]}